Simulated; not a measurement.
{"formula": "Sr4As2O", "space_group": "I4/mmm", "property": "point defect", "of": {"defect": "Gd on Sr's site", "site": ["Sr", "4c", 0, 0.5, 0]}, "method": {"name": "r²SCAN+rVV10 supercell at one k-point, searched from several starting structures in PBEsol, relaxed in VASP, given its energies by single points in our DFT code, corrected for its size, and set against HSE06's band edges, with the 4f electrons of Gd held in the core, as many as Gd³⁺ has, but only in VASP", "program": "VASP 6.6.1 for the supercells' structures, with our DFT code for their energies, our DFT code for the band edges and the permittivity, and pydefect 0.10.1 for the correction", "known_error": "This sort of defect wasn't checked systematically, but donors' levels deeper than 0.1 eV were 0.4 eV from measured ones on average, and anion vacancies' 0.6 eV; any level at which the 4f shell of Gd gains or loses an electron is missing, and so is any charge that needs one; formation energies were 0.5 eV off for Schottky and Frenkel pairs, nearly all in halides, and a like calculation of neutral oxygen vacancies was 0.8 eV off. All those tests but the oxygen vacancies' had VASP's energies for the supercells, and not our DFT code's. The cells weren't relaxed again in our DFT code, which would usually change the energies only slightly."}, "notes": ["Only the nearest neighbours are listed, so longer bonds may be left out.", "The remaining notes are on the crystal's structure and ground state.", "The gap in r²SCAN+rVV10 is typically 20 to 30% too narrow, by our tests."], "caution": "Some of these results are doubtful; see the notes after them.", "structure": {"cell": {"a": 4.827, "c": 16.284}, "sites": [["Sr", "4c", 0, 0.5, 0], ["Sr", "4e", 0, 0, 0.1731], ["As", "4e", 0, 0, 0.364], ["O", "2a", 0, 0, 0]], "relaxed_in": "r²SCAN+rVV10", "starting_structure": "a calculated one from the Materials Project"}, "values": {"host_band_gap_eV": 1.83, "stable_charges": [1, 0], "further_charges_may_be_stable": true, "transition_levels": [{"charges": "+1/0", "above_valence_band_eV": 1.82, "below_conduction_band_eV": 0.01, "kind": "shallow donor"}], "formation_energy_with_fermi_level_at_valence_band_top_eV": {"+1": -1.43, "0": 0.4}, "formation_energy_with_fermi_level_in_mid_gap_eV": -0.51, "growth_for_these_energies": {"favours_the_defect": "most", "chemical_potentials_from_elements_at_0_K_eV": {"Gd": -0.06, "Sr": 0.0}, "in_equilibrium_with": ["elemental Sr", "solid GdAs from the Materials Project", "solid Gd₂O₃ from the Materials Project"]}}, "ground_state": {"method": "r²SCAN+rVV10", "program": "our DFT code", "energy_above_hull_meV_per_atom": 0, "magnetic_order": "none"}, "notes_on_the_results": {"notes": ["Charges from +1 to −1 were calculated, in a supercell of 56 atoms whose images lie 9.7 Å apart. There, at one mean-value k-point, away from Γ, VASP relaxed nine defect structures with PBEsol, and then, with r²SCAN+rVV10, the best at each charge that the defect held. A relaxation stops, often at its first step in the second functional, once it is predicted to gain under 4 meV more in the first or 8 meV in the second, and that gain is counted. One that runs out of steps may have up to 50 meV left. The size correction (after Kumagai and Oba) uses a static permittivity of 25 to 44 by axis. Of two sites it is on the one that is lowest at a charge of +1, by 0.69 eV in PBEsol. Its other charges were started only there, and on another site its levels may differ.", "Aligned by the mean electrostatic potential, HSE06's valence-band top lies 0.24 eV below r²SCAN+rVV10's, and its conduction-band bottom 0.10 eV above r²SCAN+rVV10's, whose gap is 1.49 eV with the supercell's settings. Unless it is said below, a deep level stays put while those edges move, so its depth changes by that edge's shift.", "The formation energies and levels are from single points in our DFT code with r²SCAN+rVV10, at the same k-point, on the structures that VASP relaxed: the perfect cell's and the defect's at charges of +1, 0 and −1. The elements' energies are our DFT code's too, as the chemical potentials are. The structures, the spins, the orbitals that decide which states count and the band masses are VASP's. So are r²SCAN's own gap and band edges above. In our DFT code, Gd's seven 4f electrons are in the valence, with their spins parallel to any others.", "The level (+1/0) is shallow: no deeper state of its electron was found by a search that began in PBEsol, and a hydrogen-like model with a calculated band mass of 0.3 free-electron masses binds it by under 0.01 eV.", "At a charge of +1, it has 2 O at 2.27 Å and 4 As at 3.15 Å, where Sr had 2 O at 2.41 Å and 4 As at 3.28 Å.", "In VASP the 4f electrons of Gd are held in the core, so any band edge, level or trapping that they would bring is left out. At a charge of −1 the extra electrons spread widely from each of the search's usual starting structures that settled in PBEsol, whose conduction band lies too low. So two distorted starting structures were relaxed again at a k-point where that band lies 0.29 eV higher. None gave a settled structure with those electrons localised in the gap. A DX centre isn't ruled out.", "With the Fermi level at the valence-band top, the formation energy is 3.23 eV at a charge of −1. By these runs that charge is never stable, and in a larger cell the defect may not keep it.", "O₂ is taken as no richer than at 1000 K and 1 bar, and all else is at 0 K. With the Fermi level less than 1.43 eV above the valence-band top its energy is below zero, so it would form until it had pushed the Fermi level back."]}, "run_times": {"this_property": ["Our DFT code, r²SCAN single point, 2 runs (7 atoms): 6 s (75 k-points) and 7 s (243 k-points) on 4 vCPUs (AMD EPYC).", "Our DFT code, r²SCAN single point with band energies, 2 runs (7 atoms, 75 k-points): 6 s (bands at 6 k-points) and 13 s (bands at 39 k-points) on 4 vCPUs (AMD EPYC).", "Our DFT code, HSE06 single point with band energies (7 atoms, 75 k-points, bands at 1 k-point): 24 s on 16 vCPUs (AMD EPYC).", "Our DFT code, r²SCAN single point with band energies (7 atoms, 147 k-points, bands at 4 k-points): 8 s on 4 vCPUs (AMD EPYC).", "Our DFT code, r²SCAN DFPT Γ-point phonons, permittivity and Born charges with their ground state (7 atoms, 72 k-points, further k-points of its own for the field's response): 18 s on 16 vCPUs (AMD EPYC).", "Our DFT code, r²SCAN DFPT Γ-point phonons with their ground state (7 atoms, 392 k-points): 32 s on 16 vCPUs (AMD EPYC).", "pydefect, finite-size charge corrections, 14 runs: 2 to 5 s each on 4 vCPUs (AMD EPYC), summing to 39 s.", "Our DFT code, r²SCAN+rVV10 single point, 4 runs (56 atoms, 1 k-point): from 33 s to 3.9 min (spin-polarised, charged cell) on 4 vCPUs (Intel Xeon), summing to 12 min.", "Our DFT code, r²SCAN+rVV10 single point with band energies (7 atoms, 147 k-points, bands at 4 k-points): 19 s on 4 vCPUs (Intel Xeon).", "Its runs, timed or not, include those on the perfect crystal, and any on an element, but not those behind its hull of competing phases."]}}